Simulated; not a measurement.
{"formula": "Ba2Pt6SnP", "space_group": "C2/m", "property": "relaxed structure and formation energy", "method": {"name": "r²SCAN", "program": "our DFT code", "known_error": "On alloys and other crystals with few anions or none in our tests, it missed measured formation enthalpies by 0.05 eV per atom and volumes by 1.5% on average. Its competing phases and elements may have used any of our builds. Put on one zero, their energies agreed within 0.13 meV per atom in nine of ten, but about one magnetic run in fifty ended in another state."}, "notes": ["The values with spin–orbit coupling rest on a further run, with no atom moved. All the others leave it out. In our tests on six compounds, our DFT code and VASP differed by 0.01 eV per atom on average in the coupling's effect on the formation energy.", "The hull is built from a list of measured and predicted phases of these elements, in the same method. Most of those were relaxed by a learned potential and then loosely by DFT, which in a few left the potential's cell as it was.", "In our tests the cohesive energies of 22 transition metals missed by 0.4 eV per atom on average, and a compound carries its elements' errors in proportion.", "The states at the Fermi level are averaged over about 0.1 eV.", "A label such as Pt1 counts that element's sites, in the structure's order.", "The formation energy is relative to bcc Ba, fcc Pt, grey Sn and black P (measured enthalpies usually start from red P or else from white P, which lies higher).", "Our list of phases has no other structure of this formula, so none was compared.", "r²SCAN puts grey tin, the reference for Sn, about 0.1 eV per atom too far below white tin, the metal (against the real difference in Mehl et al., arXiv:2010.07168). So a metal's formation energy can be about 0.1 eV too high for each Sn atom, as our fit to measured intermetallics also finds, with a wide scatter. That changes its energy above the hull only where elemental Sn is a competing phase."], "structure": {"cell": {"a": 11.906, "b": 5.785, "c": 7.999, "beta": 126.23}, "sites": [["Ba", "4i", 0.2597, 0, 0.8236], ["Pt", "4i", 0.255, 0, 0.3587], ["Pt", "8j", 0.0414, 0.2459, 0.3141], ["Sn", "2a", 0, 0, 0], ["P", "2d", 0, 0.5, 0.5]], "relaxed_in": "r²SCAN", "before_relaxation": {"source": "a calculated one from the Alexandria database", "space_group": "C2/m", "cell": {"a": 11.905, "b": 5.902, "c": 7.949, "beta": 125.38}, "sites": [["Ba", "4i", 0.2642, 0, 0.829], ["Pt", "4i", 0.2559, 0, 0.3532], ["Pt", "8j", 0.0433, 0.2426, 0.3192], ["Sn", "2a", 0, 0, 0], ["P", "2d", 0, 0.5, 0.5]]}}, "values": {"formation_energy_eV_per_atom": -0.789, "energy_above_hull_meV_per_atom": 47, "cohesive_energy_eV_per_atom": 5.27, "band_gap_eV": 0.0, "states_at_fermi_level_per_eV_per_atom": 0.32, "unenhanced_sommerfeld_coefficient_mJ_per_K2_per_mol_of_atoms": 0.75, "density_g_per_cm3": 11.92, "volume_Å3_per_atom": 22.22, "magnetic_order": "none", "formation_energy_with_spin_orbit_eV_per_atom": -0.742, "band_gap_with_spin_orbit_eV": 0.0, "states_at_fermi_level_with_spin_orbit_per_eV_per_atom": 0.32, "dimensions_of_bonding": 3, "is_polar": false, "nearest_neighbours_Å": {"Pt–P": 2.34, "Pt–Sn": 2.67, "Ba–Pt": 3.2}, "neighbours": {"Ba": "11 Pt at 3.20 to 3.69 Å, 3 Sn (2 at 3.71 and 1 at 4.09 Å) and 2 Ba at 4.14 Å", "Pt1": "1 P at 2.43 Å, 1 Sn at 2.67 Å, 4 Pt (2 at 2.72 and 2 at 2.75 Å) and 3 Ba (2 at 3.20 and 1 at 3.69 Å)", "Pt2": "1 P at 2.34 Å, 1 Sn at 2.67 Å, 4 Pt at 2.72 to 2.94 Å and 4 Ba at 3.38 to 3.64 Å", "Sn": "6 Pt at 2.67 Å and 4 Ba at 3.71 Å [2 more Ba at 4.09 Å]", "P": "6 Pt (4 at 2.34 and 2 at 2.43 Å)"}, "lowest_mixture_of_other_formulas": [{"formula": "Ba2Pt8P", "space_group": "Amm2", "share_of_atoms": 0.55, "formation_energy_eV_per_atom": -0.745, "structure_is_by_analogy": true}, {"formula": "BaPt2Sn2", "space_group": "P2_1/m", "share_of_atoms": 0.25, "formation_energy_eV_per_atom": -0.869, "structure_is_from": "OQMD"}, {"formula": "BaPt2P", "space_group": "I4_1/amd", "share_of_atoms": 0.2, "formation_energy_eV_per_atom": -1.05, "structure_is_from": "Alexandria"}], "energy_above_that_mixture_meV_per_atom": 47}, "notes_on_the_results": {"notes": ["DFT reaches this structure both by itself and after a learned potential has taken the relaxation's first steps. No distortion of lower symmetry was looked for, except any that an order of spins or orbitals brings, so the crystal may be unstable against one.", "No lower state came from starting with parallel spins."]}, "run_times": {"relaxation_and_ground_state": ["The learned potential PET-MAD, first guess at the structure, which DFT may not use (10 atoms): 10 s on 4 vCPUs (AMD EPYC).", "Our DFT code, r²SCAN single point, 3 runs (10 atoms): from 18 s (45 k-points, spin-polarised) to 23 s (144 k-points, light settings) on 4 vCPUs (Intel Xeon), summing to 59 s.", "Our DFT code, r²SCAN single point, 3 runs (10 atoms): from 9 s (144 k-points, spin-polarised, light settings) to 13 s (400 k-points) on 16 vCPUs (Intel Xeon), summing to 33 s.", "Our DFT code, r²SCAN relaxation, 2 runs (10 atoms): 6 s (72 k-points, 5 steps) and 34 s (180 k-points, 6 steps) on 16 vCPUs (Intel Xeon).", "Our DFT code, r²SCAN single point with band energies (10 atoms, 200 k-points, bands at 300 k-points): 32 s on 16 vCPUs (Intel Xeon).", "Our DFT code, r²SCAN single point with density of states (10 atoms, 100 k-points, 800-point k-mesh for the density of states): 8 s on 16 vCPUs (AMD EPYC).", "Our DFT code, r²SCAN+SOC single point with density of states (10 atoms, 100 k-points, 800-point k-mesh for the density of states): 79 s on 16 vCPUs (Intel Xeon).", "Together these used 56 vCPU-minutes."]}}